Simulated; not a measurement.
{"material": "Co(0001) on Li-ended LiAlO₂(101) (γ-LiAlO₂ structure)", "family": "metal films on oxides and halides", "design": {"metal": "Co(0001)", "substrate": "LiAlO2(101):Li"}, "interface": "Co(0001) on Li-ended LiAlO₂(101) (γ-LiAlO₂ structure)", "metal_structure": "hcp", "model": "A clean film on a clean face, at 0 K. It is strained to a common cell with at least six of its atoms to a layer, and never to a smaller one or a multiple of that, even where the two lattices match, so it usually meets the face at many different sites. The work of adhesion is the work to part them, or twice the metal's surface energy if that is less. The contact angle follows from it by the Young–Dupré equation.", "method": "r²SCAN+rVV10 with PAW at 450 eV, in the DFT code. The learned potential PET-MAD searched for the face's reconstruction and the film's placing, and DFT relaxed the lowest that it found, with the ceramic's lower half held and the film's outer layers rigid. There is no dipole correction. Each material's crystal and surface energy, and an insulator's band edges, were calculated once beforehand, and aren't among this design's timed runs.", "check_against_measurements": {"summary": "The work of adhesion was compared with published wetting, mostly read at second hand (Harding 1970, Ogino 1973, Li 1992, Gladkikh 2015, and others). Nearly all is of liquid drops, whose works were divided by 0.78, the median ratio of the liquids' measured tensions to the calculated surface energies. On 46 pairs, changes were 0.73 J/m² off, against 0.84 for predicting none, but changes of substrate alone were no better than predicting none, and Fe, Co and Ni on silica came out about 1 J/m² too low. So the least change is supported only for a change of metal. A single contact angle, fitted to all pairs, does better, at 0.60. Pairs that reacted in the laboratory were left out, though some are allowed here, such as Ti on MgO. The angle was not scored, and the height and the barrier are unchecked. Three pairs that were found later, on Y₂O₃ and BaTiO₃, were missed by 0.4 to 0.6 J/m², and leave those figures nearly as they are. Only 16 of the listed crystals were compared, so the rest are unchecked, as are films of Sb, Bi and compounds.", "properties": {"work of adhesion": {"bar": "missed, with an error in a change of 0.73 J/m² where at most 0.45 was allowed, and 73% of signs right where 80% were needed", "least_change_taken_as_resolved": "0.8 J/m²"}}, "failed": {"a work of adhesion's change between two substrates": "an error in a change of 0.68 J/m², against a bar of 0.45 and 0.60 for predicting no change"}}, "warnings": ["This face's ending names its highest atoms, or an ionic crystal's highest cation, which needn't make up its whole outer plane.", "The pair was screened for reactions by a potential with no spin, which can miss this metal's."], "work_of_adhesion_J_per_m2": 0.75, "work_to_part_J_per_m2": 0.75, "work_to_part_before_sides_relax_J_per_m2": 1.51, "work_to_part_by_PET_MAD_J_per_m2": 0.78, "given_back_as_sides_relax_J_per_m2": {"film": 0.2, "ceramic": 0.56}, "contact_angle_degrees": 135, "metal_surface_energy_J_per_m2": 2.55, "ceramic_surface_energy_mean_of_both_faces_J_per_m2": 1.73, "first_layer_above_highest_ceramic_atom_angstrom": 1.75, "first_layer_to_nearest_ceramic_atom": {"Co–O": {"least_angstrom": 2.14, "mean_angstrom": 2.85, "film_atoms": 8, "film_atoms_near_the_least": 4, "near_means_within_angstrom": 0.35}, "Co–Al": {"least_angstrom": 3.11, "mean_angstrom": 4.0, "film_atoms": 8, "film_atoms_near_the_least": 1, "near_means_within_angstrom": 0.35}, "Co–Li": {"least_angstrom": 2.44, "mean_angstrom": 2.82, "film_atoms": 8, "film_atoms_near_the_least": 5, "near_means_within_angstrom": 0.35}}, "in_the_top_angstrom_of_a_cell_of_the_bare_face": "2 Li and 2 O", "area_angstrom2": 41.6, "film_principal_strains": [0.0433, -0.0535], "angle_as_laid_between_film_shortest_in_plane_bond_and_face_shortest_repeat_degrees": 0.0, "k_mesh": [5, 3, 1], "electron_barrier_with_HSE06_edges_eV": 2.07, "ceramic_HSE06_gap_on_its_mesh_eV": 6.59, "barrier_range_over_the_middle_atoms_eV": 0.33, "barrier_definition": "The bulk's HSE06 conduction edge, lined up on the electrostatic potential at the slab's middle atoms, less the slab's r²SCAN+rVV10 Fermi level. The range is the span of those atoms' line-ups. That span is between single sites of a thin, relaxed slab, and isn't the mean's error. In 173 test designs the innermost atoms alone moved the mean by at most about 0.25 eV.", "bulk_HSE06_and_r2SCAN_edges_seconds_on_16_CPUs": 29, "crystals": ["LiAlO₂ is indexed in P41212, with a = 5.143 Å, c = 6.233 Å, as DFT relaxed it. It started from the Crystallography Open Database's entry 4002659, which PET-MAD relaxed first."], "structure_relaxed_by_PET_MAD": {"cell_angstrom": [[0.0, 5.143, 0.0], [-8.081, 0.0, 0.0], [0.0, 0.0, 29.998]], "elements": ["O", "Al", "O", "O", "Al", "Al", "O", "O", "Al", "O", "Li", "O", "Li", "Li", "O", "Li", "O", "Al", "O", "O", "Al", "Al", "O", "O", "Al", "O", "Li", "O", "Li", "Li", "O", "Li", "O", "Al", "O", "O", "Al", "Al", "O", "O", "Al", "O", "Li", "O", "Li", "Li", "O", "Li", "Co", "Co", "Co", "Co", "Co", "Co", "Co", "Co", "Co", "Co", "Co", "Co", "Co", "Co", "Co", "Co", "Co", "Co", "Co", "Co", "Co", "Co", "Co", "Co", "Co", "Co", "Co", "Co", "Co", "Co", "Co", "Co"], "positions_angstrom": [[-4.962, 1.299, 5.5], [-6.441, 0.74, 6.029], [-7.016, 4.312, 5.919], [-2.26, 0.896, 6.5], [-2.227, 4.379, 6.811], [-3.824, 1.706, 6.714], [-3.62, 3.436, 6.876], [-7.287, 1.692, 7.191], [-7.358, 3.442, 7.348], [-0.974, 3.696, 7.739], [-1.046, 1.598, 7.747], [-4.386, 1.087, 8.312], [-4.598, 4.178, 8.351], [-6.155, 1.641, 8.861], [-6.369, 3.68, 8.8], [-1.721, 3.531, 9.482], [-1.756, 1.491, 9.534], [-3.392, 0.911, 9.764], [-3.394, 4.293, 9.971], [-7.113, 0.866, 10.343], [-6.919, 4.253, 10.374], [-0.527, 1.671, 10.778], [-0.321, 3.424, 10.824], [-4.084, 1.718, 11.161], [-4.077, 3.472, 11.372], [-5.703, 4.074, 11.662], [-5.742, 0.983, 11.796], [-1.063, 1.08, 12.354], [-1.218, 4.175, 12.369], [-2.865, 1.601, 12.798], [-3.042, 3.642, 12.786], [-6.484, 3.593, 13.371], [-6.488, 1.546, 13.501], [-0.037, 0.933, 13.777], [-0.022, 4.331, 14.08], [-3.797, 0.861, 14.368], [-3.561, 4.246, 14.332], [-5.268, 1.709, 14.763], [-5.058, 3.48, 14.902], [-0.708, 1.751, 15.188], [-0.763, 3.5, 15.482], [-2.376, 4.124, 15.585], [-2.334, 0.939, 15.947], [-5.873, 1.212, 16.331], [-4.716, 4.873, 16.535], [-6.221, 3.062, 16.581], [-7.879, 3.903, 16.928], [-7.677, 0.812, 16.493], [-5.699, 3.904, 18.766], [-5.761, 1.266, 18.386], [-3.766, 2.562, 18.668], [-1.817, 3.868, 18.722], [-3.738, 0.046, 18.754], [-1.759, 1.304, 18.678], [-7.836, 2.664, 18.566], [-7.827, -0.113, 18.628], [-6.399, 2.538, 20.506], [-6.396, 0.065, 20.529], [-4.391, 1.317, 20.55], [-2.343, 2.562, 20.574], [-4.353, 3.86, 20.594], [-2.318, 0.034, 20.597], [-8.385, 1.307, 20.484], [-8.398, 3.85, 20.594], [-5.763, 3.868, 22.495], [-5.763, 1.296, 22.495], [-3.743, 2.582, 22.495], [-1.723, 3.868, 22.495], [-3.743, 0.011, 22.495], [-1.723, 1.296, 22.495], [-7.783, 2.582, 22.495], [-7.783, 0.011, 22.495], [-6.437, 2.582, 24.498], [-6.437, 0.011, 24.498], [-4.416, 1.296, 24.498], [-2.396, 2.582, 24.498], [-4.416, 3.868, 24.498], [-2.396, 0.011, 24.498], [-8.457, 1.296, 24.498], [-8.457, 3.868, 24.498]]}, "structure_relaxed_by_DFT": {"cell_angstrom": [[0.0, 5.143, 0.0], [-8.081, 0.0, 0.0], [0.0, 0.0, 29.998]], "elements": ["O", "Al", "O", "O", "Al", "Al", "O", "O", "Al", "O", "Li", "O", "Li", "Li", "O", "Li", "O", "Al", "O", "O", "Al", "Al", "O", "O", "Al", "O", "Li", "O", "Li", "Li", "O", "Li", "O", "Al", "O", "O", "Al", "Al", "O", "O", "Al", "O", "Li", "O", "Li", "Li", "O", "Li", "Co", "Co", "Co", "Co", "Co", "Co", "Co", "Co", "Co", "Co", "Co", "Co", "Co", "Co", "Co", "Co", "Co", "Co", "Co", "Co", "Co", "Co", "Co", "Co", "Co", "Co", "Co", "Co", "Co", "Co", "Co", "Co"], "positions_angstrom": [[-4.962, 1.299, 5.5], [-6.441, 0.74, 6.029], [-7.016, 4.312, 5.919], [-2.26, 0.896, 6.5], [-2.227, 4.379, 6.811], [-3.824, 1.706, 6.714], [-3.62, 3.436, 6.876], [-7.287, 1.692, 7.191], [-7.358, 3.442, 7.348], [-0.974, 3.696, 7.739], [-1.046, 1.598, 7.747], [-4.386, 1.087, 8.312], [-4.598, 4.178, 8.351], [-6.155, 1.641, 8.861], [-6.369, 3.68, 8.8], [-1.721, 3.531, 9.482], [-1.756, 1.491, 9.534], [-3.392, 0.911, 9.764], [-3.394, 4.293, 9.971], [-7.113, 0.866, 10.343], [-6.919, 4.253, 10.374], [-0.527, 1.671, 10.778], [-0.321, 3.424, 10.824], [-4.084, 1.718, 11.161], [-4.077, 3.472, 11.372], [-5.701, 4.079, 11.652], [-5.74, 0.982, 11.803], [-1.075, 1.077, 12.345], [-1.219, 4.178, 12.381], [-2.866, 1.614, 12.792], [-3.038, 3.641, 12.774], [-6.508, 3.596, 13.361], [-6.514, 1.565, 13.465], [-0.051, 0.94, 13.778], [-0.049, 4.332, 14.068], [-3.815, 0.882, 14.314], [-3.594, 4.263, 14.298], [-5.288, 1.725, 14.73], [-5.093, 3.501, 14.865], [-0.729, 1.75, 15.193], [-0.812, 3.505, 15.464], [-2.423, 4.139, 15.563], [-2.362, 0.961, 15.873], [-5.882, 1.206, 16.276], [-4.712, 4.851, 16.487], [-6.327, 3.081, 16.573], [-8.015, 3.929, 16.947], [-7.68, 0.751, 16.511], [-5.396, 3.828, 18.872], [-5.481, 1.285, 18.375], [-3.445, 2.54, 18.718], [-1.452, 3.848, 18.485], [-3.436, -0.006, 18.776], [-1.447, 1.278, 18.759], [-7.5, 2.55, 18.8], [-7.475, -0.051, 18.81], [-5.957, 2.494, 20.667], [-5.947, 0.046, 20.667], [-3.914, 1.274, 20.714], [-1.904, 2.592, 20.636], [-3.939, 3.836, 20.76], [-1.9, -0.056, 20.648], [-7.998, 1.264, 20.74], [-7.96, 3.837, 20.743], [-5.688, 3.84, 22.742], [-5.688, 1.268, 22.742], [-3.668, 2.554, 22.742], [-1.648, 3.84, 22.742], [-3.668, -0.017, 22.742], [-1.648, 1.268, 22.742], [-7.708, 2.554, 22.742], [-7.708, -0.017, 22.742], [-6.361, 2.554, 24.746], [-6.361, -0.017, 24.746], [-4.341, 1.268, 24.746], [-2.321, 2.554, 24.746], [-4.341, 3.84, 24.746], [-2.321, -0.017, 24.746], [-8.382, 1.268, 24.746], [-8.382, 3.84, 24.746]]}, "run_times": ["search of a film's placings with PET-MAD (80 atoms): 94 s on 16 vCPUs (AMD EPYC).", "r²SCAN+rVV10 relaxation of a slab, 5 runs (32 to 80 atoms): 39 to 1,580 s each on 16 vCPUs (AMD EPYC, Intel Xeon).", "r²SCAN+rVV10 levels of a slab (80 atoms): 158 s on 16 vCPUs (AMD EPYC)."]}